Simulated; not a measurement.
{"formula": "In2(CN2)3", "space_group": "R-3c", "property": "point defect", "of": {"defect": "N vacancy"}, "method": {"name": "DD-RSH-CAM supercell at one k-point, with the atoms held where r²SCAN left them after a search in PBEsol, and corrected for its size", "program": "VASP 6.6.1, with our DFT code for the band gap and the permittivities, and pydefect 0.10.1 for the correction", "known_error": "Seven anion vacancies' levels were 0.2 eV from measured ones on average."}, "notes": ["Charges from +3 to −3 were calculated, in a supercell of 66 atoms whose images lie 10.3 Å apart. There, at one mean-value k-point, away from Γ, VASP relaxed 13 defect structures with PBEsol, and then, with r²SCAN, the best at each charge that the defect held. A relaxation stops, often at its first step in the second functional, once it is predicted to gain under 4 meV more in the first or 8 meV in the second, and that gain is counted. One that runs out of steps may have up to 50 meV left. The size correction (after Kumagai and Oba) uses a static permittivity of 6.3 to 14.2 by axis.", "VASP then ran DD-RSH-CAM on four of the defect's structures and on the perfect cell, with the atoms held. Those are the states that were stable in r²SCAN or might become so, and the hybrid hasn't tested any other charge. The valence-band top is the perfect cell's highest level, moved by r²SCAN's step from its k-point to the true top, and the gap of 4.7 eV is DD-RSH-CAM's by our DFT code. DD-RSH-CAM's share of exact exchange falls from 100% at short range to 26% at long range, which is the inverse of the crystal's electronic permittivity, and is half way between at 0.4 Å.", "Only the nearest neighbours are listed, so longer bonds may be left out.", "The remaining notes are on the crystal's structure and ground state.", "The gap in r²SCAN is typically 20 to 30% too narrow, by our tests."], "caution": "Some of these results are doubtful; see the notes after them.", "structure": {"cell": {"a": 6.094, "c": 28.914}, "sites": [["In", "12c", 0, 0, 0.1638], ["C", "18e", 0.303, 0, 0.25], ["N", "36f", 0.0047, 0.3987, 0.9574]], "relaxed_in": "r²SCAN", "starting_structure": "a calculated one from the Alexandria database"}, "values": {"host_band_gap_eV": 4.69, "stable_charges": null, "transition_levels": [{"charges": "+1/-2", "above_valence_band_eV": null, "below_conduction_band_eV": null}]}, "ground_state": {"method": "r²SCAN", "program": "our DFT code", "energy_above_hull_meV_per_atom": 0, "magnetic_order": "none"}, "notes_on_the_results": {"notes": ["The study in r²SCAN has these doubts. At a charge of −1 the search missed a lower structure, that of the next charge, so its energy and levels aren't settled. Whether a charge more negative than 0 is stable isn't known, since that turns on an energy that this method can't give. The hybrid ran only on its structures, so a level beside a charge of −1 isn't settled here either.", "As the Fermi level rises through the gap, the defect's charge seems to go from +1 to −2. (+1/−2) isn't settled: at a charge of 0, the search for a trapped electron found only one that has at most a quarter of its orbital on any one atom, and whose depth this method can't give. Such a carrier can still be a small polaron that one atom shares with its neighbours. By r²SCAN or r²SCAN+rVV10, with the self-interaction taken out, most that we examined had over two thirds of their orbital on seven atoms. Whatever that state's energy, the charges +1 and −1 cross 4.31 eV above the valence-band top and 0.38 eV below the conduction-band bottom, so the donor level is at least that deep. The charge of −2 may not be stable at all, since the state at a charge of 0 may lie lower.", "Counting from the valence-band top, the study from r²SCAN's energies, in HSE06's gap of 3.4 eV, has (+1/−2) unsettled at 3.05 eV. Not all of that study's levels are settled.", "At a charge of +1, its nearest C (at first 1.22 Å away) moves about 0.4 Å inwards. At a charge of −2, with one unpaired electron and 70% of the atoms' spin on one N and two In, one N atom nearby moves 1.7 Å, to lie between two empty sites, and then has 1 C at 1.19 Å, while one other N atom moves 1.0 Å.", "At a charge of −3, DD-RSH-CAM leaves a force of 1.7 eV/Å, net of any in the perfect cell, on an atom of a localised state that misses being stable by 0.37 eV, so that state might gain up to some tenths of an eV by relaxing.", "These further numbers aren't settled. By DD-RSH-CAM's own states, at +1, −1, −2 and −3, (+1/−2) lies 0.71 eV below the conduction-band bottom."]}, "run_times": {"this_property": ["Our DFT code, r²SCAN DFPT permittivity and Born charges with their ground state (22 atoms, 49 k-points, further k-points of its own for the field's response): 22 s on 16 vCPUs (AMD EPYC).", "Our DFT code, RPA@r²SCAN dielectric matrix at one q-point with its ground state (22 atoms, 4 k-points, 1,293 empty bands, 150 eV screening cutoff): 50 s on 16 vCPUs (Intel Xeon).", "Our DFT code, DD-RSH-CAM single point (22 atoms, 32 k-points): 29 s on 16 vCPUs (AMD EPYC).", "Our DFT code, DD-RSH-CAM's screened stand-in single point with band energies (22 atoms, 32 k-points, bands at 1 k-point): 35 s on 16 vCPUs (AMD EPYC).", "Our DFT code, r²SCAN single point (22 atoms, 32 k-points): 6 s on 4 vCPUs (Intel Xeon Platinum 8375C).", "Our DFT code, HSE06 single point with band energies (22 atoms, 32 k-points, bands at 1 k-point): 28 s on 16 vCPUs (AMD EPYC).", "Our DFT code, r²SCAN single point with band energies (22 atoms, 64 k-points, bands at 4 k-points): 2 s on one H100 GPU.", "Our DFT code, r²SCAN DFPT Γ-point phonons, permittivity and Born charges with their ground state (22 atoms, 49 k-points, further k-points of its own for the field's response): 2.1 min on 4 vCPUs (AMD EPYC).", "pydefect, finite-size charge corrections, 23 runs: 2 to 4 s each on 4 vCPUs, summing to 54 s.", "Its runs, timed or not, include those on the perfect crystal, and the semilocal search for the defect's structures."]}}